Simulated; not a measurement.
{"formula": "YCu2", "space_group": "Imma", "property": "dilute substitutional solute", "of": {"solute": "Al"}, "method": {"name": "r²SCAN supercell, relaxed in a fixed cell and corrected for its strain", "program": "dft", "known_error": "In pure non-magnetic metals, plain r²SCAN missed 22 measured heats of solution by 0.13 eV on average and up to 0.5, 32 changes of volume by 0.6 Å³ and up to 3.8, with transition metals' the worst, and 18 bindings with a vacancy by 0.07 eV and up to 0.2, and all three heats at saturation were 0.3 to 0.7 eV too high; no compound was checked."}, "notes": ["One atom of Al took the place of one of Cu or Y in a supercell of 48 atoms that repeats every 10.0 Å, and the atoms were relaxed in the fixed cell. Each of two unlike sites was calculated."], "caution": "The crystal's structure or ground state is in some doubt; see the notes after the results.", "values": {"replaces": "Cu", "heat_of_solution_from_its_element_eV": -0.67, "chemical_potential_of_the_replaced_atom_for_that_heat_from_its_element_eV": -0.25, "heat_of_solution_at_saturation_eV": 0.3, "change_of_volume_Å3_per_solute_atom": 4.3}, "structure": {"cell": {"a": 4.257, "b": 6.857, "c": 7.256}, "sites": [["Y", "4e", 0, 0.25, 0.0429], ["Cu", "8h", 0, 0.0522, 0.665]], "relaxed_in": "r²SCAN", "starting_structure": "a measured one from the Crystallography Open Database"}, "ground_state": {"method": "r²SCAN", "program": "dft", "energy_above_hull_meV_per_atom": 0, "magnetic_order": "none"}, "notes_on_the_results": {"notes": ["Its heat of solution on Cu is −0.67 eV, counted from fcc Al (space group Fm-3m), so dissolving it gives off heat. That is for the growth of the host that favours the solute most, with a chemical potential, counted from the element at 0 K, of −0.25 eV for Cu, in equilibrium with solid YCu from the Materials Project. The heat would be 0.40 eV on Y, in the growth that favours each. So those differences needn't be site preferences. The Al prefers the site of Cu to that of Y by 1.29 eV where the host is grown poorest in Cu, and the site of Cu to that of Y by 0.95 eV where it is poorest in Y. At saturation the heat on Cu is 0.30 eV, with chemical potentials, counted from the elements at 0 K, of −0.90 eV for Al and −0.19 eV for Cu, in equilibrium with solid YCuAl from the Materials Project. The higher the heat at saturation, the less dissolves.", "With the Al on Cu, relaxing moves the nearest atoms: 4 Cu by 0.03 Å inwards on average; 2 Y by 0.11 Å outwards. The Al ends 0.08 Å off the site, and as nearest neighbours has 4 Cu at 2.44 to 2.58 Å and 2 Y at 3.01 Å. By the cell's stress and the host's bulk modulus, each atom of Al would swell the crystal by 4.3 Å³, or 25% of a mean atom's volume. This state has no moments, and no run started with one on the solute.", "On Y the Al would change the volume by −12.3 Å³, and has 12 Cu at 2.78 to 3.08 Å and 2 Y at 3.36 Å.", "No site between the atoms was calculated. Each cell was relaxed again after the Al had been pushed 0.3 Å off its place, so that no symmetry could hold it. That gained no more than 0.02 eV. A lower form may still have been missed. Zero-point motion and the entropy of vibrations are left out.", "The remaining notes are on the crystal's structure and ground state.", "Learned potentials relaxed some other structures of this formula and put them higher, and DFT didn't calculate them, so one may still be lower."]}, "run_times": {"this_property": ["Choice of a supercell: 3 s on 16 vCPUs (AMD EPYC).", "r²SCAN single point (6 atoms, 1,728 k-points): 2.3 min on 4 vCPUs (Intel Xeon 6975P-C).", "r²SCAN single point, 6 runs: from 34 s (6 atoms, 1,728 k-points) to 3.4 min (48 atoms, 6×6×6 k-mesh) on 16 vCPUs (AMD EPYC), summing to 8.6 min.", "r²SCAN relaxation in a fixed cell, 6 runs (48 atoms, 16 k-points): from 28 s (4 steps) to 63 s (5 steps) on 16 vCPUs (AMD EPYC), summing to 4.1 min.", "Together these used 3.6 vCPU-hours.", "Its runs, timed or not, include those on the perfect crystal, but not any shared ones behind its elements' energies and its competing phases."]}}